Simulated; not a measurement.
{"formula": "YAuSi", "space_group": "P6_3/mmc", "property": "surface energy and work function", "of": {"face": "(0 0 0 1)", "terminations": ["AuSi, with Y at 1.99 Å beneath it as cut", "Y, with AuSi at 1.99 Å beneath it as cut"]}, "method": {"name": "r²SCAN on a slab", "program": "dft", "known_error": "In our r²SCAN tests, work functions were 0.2 eV too low on average and up to 0.7 (37 faces of 16 crystals), and five elements' mean surface energies within 21% of measurement; compounds' are untested."}, "notes": ["The surface stress is rough: in our test on one face of a metal, it went from 0.8 to 1.9 N/m with the mesh and the thickness.", "The cut breaks 19.2 Y–Au (3.16 Å) and 19.2 Y–Si (3.16 Å) bonds per nm², for the two new faces together.", "The slab's two sides differ, so its energy and stress are their means, and any pair of numbers is in the order of the terminations.", "The slab is bare and stoichiometric. A learned potential (PET-OMat) chose its cut and starting positions, from which r²SCAN relaxed it, with its middle held. A reconstruction may have been missed, and no other thickness was tried.", "The values leave out spin–orbit coupling.", "The remaining notes are on the crystal's structure and ground state.", "A measured crystal that otherwise matches it is reported with a distortion to a lower symmetry, which the calculated one lacks."], "structure": {"cell": {"a": 4.247, "c": 7.947}, "sites": [["Y", "2a", 0, 0, 0], ["Au", "2c", "1/3", "2/3", 0.25], ["Si", "2d", "1/3", "2/3", 0.75]], "relaxed_in": "r²SCAN", "starting_structure": "a measured one from the Crystallography Open Database", "slab": {"atoms": 12, "thickness_A": 15.9, "surface_cell": {"a": 4.25, "b": 4.25, "gamma": 120.0}}}, "values": {"mean_surface_energy_J_per_m2": 1.66, "work_function_eV": [5.08, 3.59], "mean_tensile_surface_stress_averaged_over_directions_N_per_m": 0.7, "outer_atoms_move_out_from_slab_middle_A": [{"Au": -0.05, "Si": -0.19}, {"Y": -0.17}]}, "ground_state": {"method": "r²SCAN", "program": "dft", "energy_above_hull_meV_per_atom": 0, "magnetic_order": "none"}, "notes_on_the_results": {"notes": ["Another cut of this face gives 1.55 J/m².", "The remaining notes are on the crystal's structure and ground state.", "The crystal's relaxation began in space group P6_3mc with 6 atoms in the primitive cell, and ended within 0.03 Å of the higher symmetry of space group P6_3/mmc."]}, "run_times": {"this_property": ["The learned potential PET-OMat, first guess at the structure, which DFT may not use (6 atoms): 7 s on 4 vCPUs (AMD EPYC).", "The learned potential PET-OMat, screening and relaxations of candidate slabs, 3 runs (at most 112 atoms): from 22 s (1 face) to 3.1 min (13 faces) on 16 vCPUs, summing to 4.6 min.", "r²SCAN relaxation in a fixed cell, 5 runs (cell with vacuum): from 11 s (12 atoms, 81 k-points, 4 steps) to 87 s (30 atoms, 36 k-points, 6 steps) on 16 vCPUs (AMD EPYC), summing to 4.7 min.", "r²SCAN single point, 5 runs: from 24 s (12 atoms, 936 k-points) to 74 s (30 atoms, 65 k-points, cell with vacuum) on 16 vCPUs (AMD EPYC), summing to 4.3 min.", "r²SCAN single point, 4 runs: from 19 s (6 atoms, 1,521 k-points) to 1.8 min (6 atoms, 1,625 k-points) on 4 vCPUs (AMD EPYC), summing to 4.5 min.", "Together these used 3.9 vCPU-hours.", "These runs were for 5 cuts of its faces together."]}}